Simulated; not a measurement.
{"formula": "U4Tc7Ge6", "space_group": "Im-3m", "property": "Bader charges", "method": {"name": "r²SCAN, with Bader's analysis of the density", "program": "our DFT code", "known_error": "In our tests on over 100 crystals, our DFT code's and VASP's mean charges of an element differed by 0.01 e in the median, and by about 0.3 e at most, in perchlorates, where our DFT code's match a calculation with all the electrons."}, "notes": ["Sites are numbered by element in the order of the structure's list, and are given only where an element's atoms differ by 0.05 e or more.", "A Bader charge is not an oxidation state: in a salt it's usually smaller, and in an alloy it also counts how the atoms share the space.", "Our own script averages the atoms' charges, and gives any maximum of the density on a bond between two like atoms of a non-metal or metalloid to those atoms.", "Electrons between the atoms, as in an electride, count as an atom's unless the density has a maximum there.", "The values leave out spin–orbit coupling.", "The remaining notes are on the crystal's structure and ground state.", "A partly filled 5f shell has several states in r²SCAN, and a calculation can end in one that is up to 0.1 eV per atom above the lowest, with another gap and another ranking of the magnetic orders. In our tests, r²SCAN's volumes for metals with moments on uranium ran from 4% too small to 7% too large.", "DFT can miss strong correlation in the 5f bands of uranium, so the real states at the Fermi level may be quite different.", "r²SCAN can give a metal moments that are too large, or that the real one lacks, and can choose the wrong order."], "caution": "The crystal's structure or ground state is in some doubt; see the notes after the results.", "structure": {"cell": {"a": 8.32}, "sites": [["U", "8c", 0.25, 0.25, 0.25], ["Tc", "2a", 0, 0, 0], ["Tc", "12d", 0.25, 0, 0.5], ["Ge", "12e", 0.3097, 0, 0]], "relaxed_in": "r²SCAN", "starting_structure": "a calculated one from the Materials Project"}, "values": {"mean_charges_e": {"U": 1.38, "Tc": -0.32, "Ge": -0.55}, "charges_of_unlike_sites_e": {"Tc1": -0.22, "Tc2": -0.33}, "mean_basin_volumes_Å3": {"U": 18.7, "Tc": 16.6, "Ge": 16.2}}, "ground_state": {"method": "r²SCAN", "program": "our DFT code", "energy_above_hull_meV_per_atom": 0, "magnetic_order": "ferromagnetic"}, "notes_on_the_results": {"notes": ["The remaining notes are on the crystal's structure and ground state.", "The ground state's moments on uranium are the spins alone, without the orbital moments that spin–orbit coupling brings. The real moments on uranium, and their order, may be quite different, and in many such metals they vanish.", "Spin–orbit coupling takes the ground state's density of states at the Fermi level from 0.50 to 0.66 per eV per atom. So large a change may come from a sharp peak, and is then unreliable.", "Spin–orbit coupling takes the ground state's largest spin moment from 1.17 to 0.79 μB."]}, "run_times": {"this_property": ["Our DFT code, r²SCAN single point with Bader charges (17 atoms, 8×8×8 k-mesh, spin-polarised): 61 s on 16 vCPUs (AMD EPYC)."]}}